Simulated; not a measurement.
{"formula": "Cu2O2F", "space_group": "C2/c", "property": "magnetic ground state among collinear orders", "method": {"name": "r²SCAN", "program": "dft", "known_error": "On oxides and halides that come out as metals without a U in our tests, it told rightly whether a magnet has a net moment or is an antiferromagnet in 25 of 44, and gave moments to 32 of 38 that have no magnetic order. Its competing phases and elements may have used one too. Put on one zero, their energies agreed within 0.13 meV per atom in nine of ten, but about one magnetic run in fifty ended in another state."}, "notes": ["The moments are spins alone, and a site's is that within a sphere whose radius is about 0.4 of its atom's shortest bond.", "Without a U, r²SCAN can turn an insulating oxide or halide with moments into a metal.", "r²SCAN can give a metal moments that are too large, or that the real one lacks, and can choose the wrong order."], "caution": "Some of these results are doubtful; see the notes after them.", "structure": {"cell": {"a": 9.652, "b": 4.649, "c": 6.629, "beta": 132.15}, "sites": [["Cu", "8f", 0.1764, 0.0078, 0.0269], ["O", "8f", 0.1754, 0.177, 0.7707], ["F", "4e", 0, 0.2657, 0.25]], "relaxed_in": "r²SCAN", "starting_structure": "a calculated one from the Alexandria database"}, "values": {"magnetic_order": "antiferromagnetic", "kind_of_order_is_decided_in_this_method": true, "net_moment_μB_per_formula_unit": 0.0, "site_moments_μB": {"Cu": [0.24, -0.24], "F": [0.04, -0.04]}, "list_of_orders": [{"order": "the ground state's order (spins opposed in all of the Cu–Cu pairs at 2.82 Å, none at 2.88 Å, all at 2.92 Å and all at 3.19 Å)", "energy_meV_per_magnetic_atom": -5.8}, {"order": "spins opposed in all of the Cu–Cu pairs at 2.82 Å, all at 2.88 Å, all at 2.92 Å and none at 3.19 Å", "energy_meV_per_magnetic_atom": -5.4}, {"order": "spins opposed in none of the Cu–Cu pairs at 2.82 Å, none at 2.88 Å, none at 2.92 Å and all at 3.19 Å", "energy_meV_per_magnetic_atom": -2.9}, {"order": "spins opposed in none of the Cu–Cu pairs at 2.82 Å, all at 2.88 Å, none at 2.92 Å and none at 3.19 Å", "energy_meV_per_magnetic_atom": -2.1}, {"order": "no moments", "energy_meV_per_magnetic_atom": 0}]}, "ground_state": {"method": "r²SCAN", "program": "dft", "energy_above_hull_meV_per_atom": 89}, "notes_on_the_results": {"notes": ["By their coarse meshes of k-points, the list's energies can be several meV off.", "Spins are opposed in all of the Cu–Cu pairs at 2.81 Å and in none at 2.88 Å. The spins form alternating (111) layers, 1.4 Å apart.", "This is the lowest state found from 15 collinear starts. The list's distances and energies, per Cu, are from rougher runs with fewer k-points, on the structure relaxed from parallel spins. With the two compared states relaxed and with the full k-points, this state lies 5.9 meV per Cu below the state without moments. The list leaves out further states, from −2.1 up."]}}